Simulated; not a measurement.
{"material": "amorphous SiO₂/largely crystalline HfO₂ with an oxide layer of 50% P and 50% U", "family": "dipole layers between amorphous silica and largely crystalline hafnia", "design": {"dopant": "U", "codopant": "P", "share": 50}, "added_cations_1e14_per_cm2": {"P": 3.63, "U": 3.63}, "method": "Learned potentials made this structure. NEP89 quenched the two films, and PET-MAD relaxed them, and then, with every mass set to 25 u, melted the middle of the stack at 5000 K, held it at 3200 K for 4.5 ps, cooled it to 1400 K in 9 ps and then to 100 K, and relaxed it. r²SCAN at 500 eV (PAW, Γ point, dipole correction) then relaxed it for up to 12 steps, towards 0.12 eV/Å. Atoms tagged 0 stayed where the potentials put them, and those tagged 2 moved as one body. The undoped stacks' and crystalline oxides' values were calculated beforehand in the DFT code, with the same PAW files. A threshold shift is the vacuum step of a blank, which is the same stack with a layer of HfO₂, less this stack's. In trials with P alone, no chain of bonds joined the silica to the hafnia in 3 of 16 cells. The shift of such a cell is that of two separate faces with the oxide between them, and not of a bonded gate stack.", "check_against_measurements": "This method missed its check: for six elements, differences between mean shifts were 0.32 V off, where 0.25 was allowed and predicting no change gives 0.44. That supports a large change's direction, and not its size. The other quantities are unchecked. No measured shift was compared for P. No measured shift was compared for U.", "limits": "There is no silicon channel, gate metal or fixed charge, and the layer was put at the interface by hand. The potentials have no explicit long-range electrostatics. PET-MAD's energies favour large dipoles more than r²SCAN's do, so it probably exaggerates differences between layers. The slab's free faces can set its gap. The melt's height is fixed by an assumed volume for each oxide, which the added thickness mostly repeats.", "note": "This is one small glass. Its step scatters from glass to glass by 0.6 to 1.2 V, depending on the layer, so only the mean of many is a prediction. A state's shares are as the DFT code divides it among the atoms, and another division would give other shares.", "zero_of_the_shifts": "The blank only adds HfO₂ to HfO₂, which should shift nothing, yet its vacuum step lies 0.26 ± 0.05 V from that of the stack with no layer, for an unknown cause. So the zero of these shifts is unsure by about that much, and those from the blank were mostly more negative than the measured ones.", "threshold_shift_of_all_cells_V": {"mean": -0.467, "standard_error": 0.073, "cells": 119, "mean_from_the_stack_with_no_layer": -0.19}, "r2SCAN": {"vacuum_step_hafnia_less_silica_eV": -0.222, "slab_gap_eV": 1.03, "highest_filled_state_shares": {"O": 0.95, "Si": 0.0, "Hf": 0.05, "P": 0.0, "U": 0.0}, "lowest_empty_state_shares": {"O": 0.08, "Si": 0.0, "Hf": 0.0, "P": 0.0, "U": 0.91}, "threshold_shift_V": -1.13, "largest_force_left_eV_per_angstrom": 0.464, "dopants": {"P": {"effective_coordination_number": 3.96, "oxygen_bond_angstrom": 1.537, "share_of_its_oxygens_on_Si": 0.0, "share_of_its_oxygens_on_Hf": 0.75}, "U": {"effective_coordination_number": 4.19, "oxygen_bond_angstrom": 1.976, "share_of_its_oxygens_on_Si": 0.13, "share_of_its_oxygens_on_Hf": 0.27}}, "Si_O_Si_bridges": 47, "oxygens_on_one_Si": 2, "O_O_bonds": 0}, "structure_from_the_learned_potentials": {"cell_angstrom": [10.5, 10.5, 30.0], "elements": "O O O O Si O O Si O Si O Si O O O O O Si Si O O Si Si Si O Si O O O Si O O O Si Si O O O Si O Si O O Si O Si O O Si O O O O O Si O O O O O O Si O Si Si O O O Si O O Si O O Hf O O O O O Hf O Hf Hf O O O Hf Hf O Hf Hf O O Hf Hf O O O O O O O O O Hf O O Hf Hf O O O O O O O Hf O O O Hf Hf Hf O Hf Hf O O O Hf O O O Hf O O O Hf O Hf O Hf O P O P U U O U O O O O O O O O O O O O O P O O O U O O O O P", "tags": "111010101100111010101010011111110101000001110000000000011001110011110001112212122212112122222111111122121221212212112121112111222212211221112122111111111111111111111111111111", "positions_angstrom": [[2.568, 6.081, 11.303], [7.695, 8.249, 9.542], [9.731, 2.366, 11.93], [5.884, 2.443, 5.385], [0.619, 1.764, 11.32], [0.564, 1.267, 5.3], [6.989, 2.155, 11.793], [8.22, 1.629, 8.185], [8.856, 5.987, 9.172], [3.699, 5.485, 10.321], [4.979, 0.571, 7.151], [3.121, 4.092, 7.568], [6.378, 8.326, 11.82], [0.476, 9.416, 9.621], [0.745, 7.993, 11.818], [8.508, 2.124, 5.146], [8.969, 9.365, 11.47], [9.2, 8.319, 5.762], [1.466, 8.363, 8.87], [8.0, 7.351, 5.156], [5.733, 0.666, 9.943], [5.835, 0.018, 8.404], [7.82, 8.228, 11.163], [1.862, 1.843, 8.662], [3.276, 1.653, 5.516], [4.363, 7.87, 8.906], [8.476, 2.0, 9.698], [3.143, 4.973, 8.906], [0.025, 5.402, 11.248], [1.086, 6.604, 11.022], [8.165, 4.27, 11.031], [1.007, 6.92, 9.434], [7.012, 6.582, 7.433], [8.988, 5.601, 10.741], [3.934, 6.487, 6.055], [2.997, 8.625, 9.369], [9.583, 1.3, 7.382], [5.411, 6.386, 5.361], [4.66, 1.943, 6.335], [0.157, 7.94, 5.113], [6.974, 6.236, 5.832], [0.684, 0.229, 11.867], [3.17, 2.019, 9.616], [8.331, 2.689, 11.135], [1.915, 0.639, 7.571], [9.534, 1.0, 5.779], [1.792, 3.168, 7.7], [2.84, 7.321, 5.196], [8.152, 7.243, 8.394], [7.395, 0.229, 7.997], [2.162, 9.77, 5.31], [4.149, 7.168, 7.497], [7.429, 4.682, 5.514], [3.195, 5.057, 6.28], [1.643, 8.293, 5.693], [4.368, 1.727, 11.926], [4.744, 6.688, 9.984], [9.048, 9.944, 5.511], [7.467, 2.858, 7.427], [8.415, 6.802, 11.632], [4.14, 4.124, 11.102], [5.798, 1.078, 11.542], [4.41, 3.12, 7.424], [1.981, 0.748, 5.925], [3.383, 2.662, 11.106], [0.626, 1.769, 9.698], [5.464, 8.984, 8.624], [1.901, 2.645, 11.798], [7.337, 3.072, 5.819], [9.196, 7.953, 7.365], [1.437, 8.235, 7.29], [0.077, 9.363, 11.216], [4.16, 9.523, 14.588], [7.117, 0.13, 20.269], [2.168, 0.363, 24.459], [0.416, 6.761, 24.883], [1.578, 0.122, 19.073], [2.171, 9.609, 22.875], [0.405, 8.819, 17.104], [5.669, 9.617, 22.871], [9.167, 0.364, 24.457], [5.668, 7.09, 23.072], [4.05, 3.611, 19.515], [5.668, 0.366, 24.455], [3.654, 7.826, 21.269], [7.521, 8.174, 21.272], [5.668, 1.84, 23.066], [0.503, 4.82, 14.995], [7.419, 8.203, 23.355], [7.419, 4.321, 24.828], [5.668, 5.616, 24.46], [0.42, 2.949, 23.357], [3.919, 4.32, 24.832], [2.254, 4.805, 19.414], [7.864, 6.591, 15.345], [0.734, 5.975, 18.677], [2.156, 5.198, 13.979], [0.386, 8.729, 21.238], [2.798, 2.275, 18.487], [9.295, 0.364, 15.565], [0.418, 4.319, 24.828], [9.169, 7.085, 23.062], [8.702, 2.179, 19.039], [7.421, 6.763, 24.882], [9.508, 5.942, 14.462], [7.419, 2.953, 23.354], [2.168, 7.082, 23.069], [2.241, 0.601, 16.686], [3.917, 8.201, 23.359], [5.378, 0.92, 20.996], [7.419, 9.571, 24.83], [0.417, 9.569, 24.826], [2.018, 7.44, 19.45], [2.168, 1.832, 23.067], [7.726, 5.178, 16.678], [3.878, 10.352, 20.59], [3.916, 6.762, 24.887], [5.74, 6.308, 20.139], [9.169, 1.835, 23.067], [0.461, 1.892, 17.569], [7.626, 8.479, 14.204], [9.212, 4.941, 20.874], [3.918, 2.952, 23.357], [2.245, 9.228, 20.503], [9.726, 7.614, 18.939], [2.464, 6.117, 21.071], [2.168, 5.612, 24.46], [5.668, 4.368, 22.873], [3.918, 1.512, 24.883], [3.92, 9.57, 24.832], [7.048, 0.888, 18.333], [7.417, 1.514, 24.88], [9.166, 9.613, 22.872], [5.754, 7.791, 18.717], [8.943, 9.284, 20.618], [9.169, 4.362, 22.871], [0.418, 1.51, 24.886], [0.382, 5.948, 20.921], [8.644, 3.621, 17.331], [6.029, 0.068, 12.758], [9.168, 5.615, 24.454], [7.428, 5.617, 20.697], [0.419, 8.198, 23.354], [2.17, 4.361, 22.876], [9.103, 2.095, 20.538], [4.138, 2.627, 21.25], [9.517, 8.567, 17.721], [4.118, 5.726, 14.39], [2.37, 9.065, 15.926], [7.828, 2.733, 21.203], [0.212, 1.382, 15.279], [8.584, 7.978, 16.691], [6.112, 9.889, 17.36], [4.221, 5.26, 20.969], [10.264, 3.06, 20.933], [9.624, 0.715, 20.815], [4.317, 4.43, 15.606], [9.678, 3.308, 15.625], [8.865, 9.792, 18.437], [5.707, 7.742, 16.171], [5.513, 1.886, 19.187], [4.07, 7.225, 13.276], [2.69, 7.245, 15.636], [7.326, 2.249, 16.956], [1.775, 1.257, 18.061], [1.231, 9.951, 14.615], [0.795, 5.476, 16.782], [1.406, 2.648, 14.704], [5.803, 8.775, 13.839], [5.42, 4.875, 18.842], [6.201, 6.223, 14.236], [9.593, 4.734, 18.878], [3.864, 8.87, 17.488], [5.383, 8.541, 17.443]]}, "structure_after_r2SCAN": {"cell_angstrom": [10.5, 10.5, 30.0], "elements": "O O O O Si O O Si O Si O Si O O O O O Si Si O O Si Si Si O Si O O O Si O O O Si Si O O O Si O Si O O Si O Si O O Si O O O O O Si O O O O O O Si O Si Si O O O Si O O Si O O Hf O O O O O Hf O Hf Hf O O O Hf Hf O Hf Hf O O Hf Hf O O O O O O O O O Hf O O Hf Hf O O O O O O O Hf O O O Hf Hf Hf O Hf Hf O O O Hf O O O Hf O O O Hf O Hf O Hf O P O P U U O U O O O O O O O O O O O O O P O O O U O O O O P", "tags": "111010101100111010101010011111110101000001110000000000011001110011110001112212122212112122222111111122121221212212112121112111222212211221112122111111111111111111111111111111", "positions_angstrom": [[2.583, 6.024, 11.348], [7.718, 8.241, 9.555], [9.75, 2.333, 11.919], [5.884, 2.443, 5.385], [0.645, 1.732, 11.341], [0.564, 1.267, 5.3], [7.039, 2.046, 11.831], [8.22, 1.629, 8.185], [8.85, 5.968, 9.154], [3.705, 5.474, 10.304], [4.979, 0.571, 7.151], [3.121, 4.092, 7.568], [6.423, 8.227, 11.827], [0.462, 9.367, 9.62], [0.749, 7.947, 11.805], [8.508, 2.124, 5.146], [8.995, 9.339, 11.501], [9.2, 8.319, 5.762], [1.479, 8.344, 8.872], [8.0, 7.351, 5.156], [5.719, 0.672, 9.929], [5.835, 0.018, 8.404], [7.872, 8.188, 11.175], [1.862, 1.843, 8.662], [3.276, 1.653, 5.516], [4.364, 7.878, 8.903], [8.476, 1.991, 9.694], [3.129, 4.973, 8.904], [0.043, 5.334, 11.178], [1.089, 6.555, 11.027], [8.152, 4.232, 11.036], [1.087, 6.881, 9.437], [7.012, 6.582, 7.433], [8.996, 5.55, 10.716], [3.934, 6.487, 6.055], [3.007, 8.645, 9.363], [9.583, 1.3, 7.382], [5.411, 6.386, 5.361], [4.66, 1.943, 6.335], [0.157, 7.94, 5.113], [6.974, 6.236, 5.832], [0.737, 0.19, 11.858], [3.178, 2.03, 9.609], [8.345, 2.647, 11.148], [1.915, 0.639, 7.571], [9.534, 1.0, 5.779], [1.792, 3.168, 7.7], [2.84, 7.321, 5.196], [8.152, 7.243, 8.394], [7.395, 0.229, 7.997], [2.162, 9.77, 5.31], [4.149, 7.168, 7.497], [7.429, 4.682, 5.514], [3.195, 5.057, 6.28], [1.643, 8.293, 5.693], [4.39, 1.752, 11.917], [4.731, 6.692, 9.985], [9.048, 9.944, 5.511], [7.467, 2.858, 7.427], [8.478, 6.764, 11.621], [4.158, 4.124, 11.087], [5.79, 1.052, 11.532], [4.41, 3.12, 7.424], [1.981, 0.748, 5.925], [3.39, 2.661, 11.102], [0.645, 1.749, 9.713], [5.478, 8.978, 8.619], [1.92, 2.634, 11.811], [7.337, 3.072, 5.819], [9.196, 7.953, 7.365], [1.437, 8.235, 7.29], [0.099, 9.335, 11.223], [4.249, 9.575, 15.01], [7.244, -0.034, 20.482], [2.296, 0.188, 24.672], [0.544, 6.587, 25.096], [1.762, 0.064, 19.346], [2.3, 9.435, 23.088], [0.531, 8.801, 17.286], [5.797, 9.442, 23.084], [9.295, 0.189, 24.67], [5.796, 6.915, 23.285], [4.31, 3.56, 19.797], [5.796, 0.192, 24.669], [3.787, 7.702, 21.488], [7.616, 7.99, 21.443], [5.796, 1.665, 23.279], [0.295, 4.952, 15.255], [7.547, 8.029, 23.568], [7.547, 4.147, 25.041], [5.796, 5.442, 24.673], [0.548, 2.774, 23.57], [4.048, 4.146, 25.045], [2.44, 4.739, 19.562], [7.624, 6.714, 15.624], [0.863, 5.882, 18.883], [1.699, 5.485, 13.902], [0.501, 8.596, 21.451], [3.094, 2.178, 18.786], [9.494, 0.469, 16.168], [0.546, 4.144, 25.041], [9.297, 6.91, 23.275], [8.784, 2.107, 19.232], [7.549, 6.589, 25.095], [9.23, 5.934, 14.71], [7.547, 2.779, 23.567], [2.296, 6.908, 23.282], [2.398, 0.627, 16.964], [4.045, 8.027, 23.572], [5.533, 0.794, 21.24], [7.547, 9.397, 25.043], [0.545, 9.394, 25.039], [2.115, 7.349, 19.678], [2.296, 1.658, 23.28], [7.488, 5.205, 16.811], [4.03, 10.233, 20.839], [4.044, 6.587, 25.1], [5.95, 6.274, 20.572], [9.298, 1.661, 23.281], [0.72, 1.949, 17.965], [7.44, 8.617, 14.432], [9.368, 4.802, 21.101], [4.046, 2.778, 23.57], [2.38, 9.123, 20.759], [9.857, 7.543, 19.109], [2.599, 6.007, 21.258], [2.296, 5.438, 24.674], [5.796, 4.193, 23.086], [4.046, 1.338, 25.096], [4.048, 9.396, 25.045], [7.173, 0.782, 18.554], [7.545, 1.339, 25.094], [9.294, 9.438, 23.085], [5.766, 7.686, 19.078], [9.051, 9.138, 20.816], [9.297, 4.187, 23.084], [0.546, 1.336, 25.099], [0.53, 5.805, 21.112], [8.363, 3.715, 17.657], [5.885, -0.039, 12.694], [9.296, 5.44, 24.668], [7.576, 5.437, 21.122], [0.547, 8.024, 23.567], [2.299, 4.186, 23.089], [9.196, 1.95, 20.725], [4.276, 2.505, 21.483], [9.649, 8.506, 17.899], [3.703, 5.9, 14.016], [2.514, 9.113, 16.146], [7.923, 2.527, 21.429], [0.349, 1.524, 15.756], [8.729, 7.903, 16.854], [6.096, 9.806, 17.743], [4.367, 5.162, 21.217], [10.358, 2.915, 21.108], [9.739, 0.572, 20.959], [3.932, 4.448, 14.998], [9.669, 3.389, 16.119], [8.965, 9.704, 18.618], [5.867, 7.647, 16.558], [5.707, 1.812, 19.474], [3.874, 7.613, 13.079], [2.847, 7.28, 15.557], [7.269, 2.197, 17.19], [2.01, 1.226, 18.394], [1.373, 10.083, 14.904], [0.847, 5.712, 16.92], [1.362, 2.852, 14.984], [5.666, 8.677, 13.757], [5.779, 4.778, 19.225], [5.841, 6.519, 14.294], [9.628, 4.714, 19.056], [3.896, 8.688, 17.73], [5.446, 8.426, 17.789]]}, "run_times": ["melt and quench of 2 cells with the learned potential PET-MAD, 64 runs (174 atoms): 2,369 to 5,615 s each on 4 vCPUs (AMD EPYC, Intel Xeon).", "r²SCAN relaxation, 128 runs (174 atoms): 483 to 8,116 s each on 16 vCPUs (AMD EPYC, Intel Xeon).", "HSE06 single point, 4 runs (174 atoms): 619 to 844 s each on 16 vCPUs (AMD EPYC)."]}